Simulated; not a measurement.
{"formula": "Ca3NiP2", "space_group": "Pnma", "property": "Bader charges", "method": {"name": "r²SCAN, with Bader's analysis of the density", "program": "our DFT code", "known_error": "In our tests on over 100 crystals, our DFT code's and VASP's mean charges of an element differed by 0.01 e in the median, and by about 0.3 e at most, in perchlorates, where our DFT code's match a calculation with all the electrons."}, "notes": ["Sites are numbered by element in the order of the structure's list, and are given only where an element's atoms differ by 0.05 e or more.", "A Bader charge is not an oxidation state: in a salt it's usually smaller, and in an alloy it also counts how the atoms share the space.", "Our own script averages the atoms' charges, and gives any maximum of the density on a bond between two like atoms of a non-metal or metalloid to those atoms.", "Electrons between the atoms, as in an electride, count as an atom's unless the density has a maximum there."], "caution": "The crystal's structure or ground state is in some doubt; see the notes after the results.", "structure": {"cell": {"a": 11.076, "b": 4.086, "c": 11.353}, "sites": [["Ca", "4c", 0.0597, 0.25, 0.1226], ["Ca", "4c", 0.2078, 0.25, 0.8064], ["Ca", "4c", 0.3798, 0.25, 0.0537], ["Ni", "4c", 0.1275, 0.25, 0.3621], ["P", "4c", 0.302, 0.25, 0.4843], ["P", "4c", 0.4685, 0.25, 0.8153]], "relaxed_in": "r²SCAN", "starting_structure": "a calculated one from the Alexandria database"}, "values": {"mean_charges_e": {"Ca": 1.36, "Ni": -0.48, "P": -1.8}, "charges_of_unlike_sites_e": {"P1": -1.92, "P2": -1.68}, "mean_basin_volumes_Å3": {"Ca": 14.6, "Ni": 18.6, "P": 33.1}}, "ground_state": {"method": "r²SCAN", "program": "our DFT code", "energy_above_hull_meV_per_atom": 34, "magnetic_order": "none"}, "notes_on_the_results": {"notes": ["The remaining notes are on the crystal's structure and ground state.", "The ground state's bands, in r²SCAN, touch or overlap only slightly, and that functional can close a real gap."]}, "run_times": {"this_property": ["Our DFT code, r²SCAN single point with Bader charges (24 atoms, 192 k-points): 49 s on 16 vCPUs (Intel Xeon)."]}}